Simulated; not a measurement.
{"formula": "Ca2Mg2GeSi", "space_group": "P4mm", "property": "point defect", "of": {"defect": "Li on Ca's site", "site": ["Ca", "1b", 0.5, 0.5, 0.3086]}, "method": {"name": "r²SCAN supercell at one k-point, searched from several starting structures in PBEsol, corrected for its size, and set against HSE06's band edges", "program": "VASP 6.6.1, with our DFT code for the band edges and the permittivity, and pydefect 0.10.1 for the correction", "known_error": "Twenty-four acceptors' levels were 0.26 eV from measured ones on average, and mostly too deep; formation energies were 0.5 eV off for Schottky and Frenkel pairs, nearly all in halides, and a like calculation of neutral oxygen vacancies was 0.8 eV off."}, "notes": ["Only the nearest neighbours are listed, so longer bonds may be left out."], "caution": "Some of these results are doubtful; see the notes after them.", "structure": {"cell": {"a": 4.391, "c": 7.295}, "sites": [["Ca", "1a", 0, 0, 0], ["Ca", "1b", 0.5, 0.5, 0.3086], ["Mg", "2c", 0.5, 0, 0.6554], ["Ge", "1a", 0, 0, 0.4214], ["Si", "1b", 0.5, 0.5, 0.8853]], "relaxed_in": "r²SCAN", "starting_structure": "a calculated one from the Open Quantum Materials Database"}, "values": {"host_band_gap_eV": 0.5, "stable_charges": [0, -1], "transition_levels": [{"charges": "0/-1", "above_valence_band_eV": 0.01, "below_conduction_band_eV": 0.48, "kind": "shallow acceptor"}], "formation_energy_with_fermi_level_at_valence_band_top_eV": {"0": 0.48, "-1": 0.5}, "formation_energy_with_fermi_level_in_mid_gap_eV": 0.25, "growth_for_these_energies": {"favours_the_defect": "most", "chemical_potentials_from_elements_at_0_K_eV": {"Li": -0.36, "Ca": -1.12}, "in_equilibrium_with": ["the phases into which the crystal would decompose, in its place", "solid CaMgGe from the Materials Project", "solid CaMgSi from the Materials Project", "solid Mg₂Si from the Materials Project", "solid LiCa₂Si₃ from the Materials Project", "solid Li₂MgGe from our own calculations"]}}, "ground_state": {"method": "r²SCAN", "program": "our DFT code", "energy_above_hull_meV_per_atom": 24, "magnetic_order": "none"}, "notes_on_the_results": {"notes": ["Charges from +1 to −1 were calculated, in a supercell of 48 atoms whose images lie 11.4 Å apart. There, at one mean-value k-point, away from Γ, VASP relaxed nine defect structures with PBEsol, and then, with r²SCAN, the best at each charge that the defect held. A relaxation stops, often at its first step in the second functional, once it is predicted to gain under 4 meV more in the first or 8 meV in the second, and that gain is counted. One that runs out of steps may have up to 50 meV left. The size correction (after Kumagai and Oba) uses a static permittivity of 23 to 27 by axis, from our DFT code's perturbation theory with r²SCAN. That functional gives this crystal a direct gap of only 0.32 eV, so the permittivity is a rough one, from a coarse k-mesh that avoids the points of high symmetry. Of two sites it is on the one that is lowest at a charge of −1, by 0.00 eV in PBEsol. Its other charges were started only there, and on another site its levels may differ.", "Aligned by the mean electrostatic potential, HSE06's valence-band top lies 0.16 eV below r²SCAN's, and its conduction-band bottom 0.06 eV above r²SCAN's, whose gap is 0.28 eV with the supercell's settings. Unless it is said below, a deep level stays put while those edges move, so its depth changes by that edge's shift.", "The level (0/−1) is shallow: no deeper state of its hole was found by a search that began in PBEsol, and a hydrogen-like model with a calculated band mass of 0.52 free-electron masses binds it by roughly 0.011 eV.", "At a charge of −1, it has 1 Si at 3.00 Å, 4 Ge at 3.20 to 3.34 Å and 4 Mg at 3.30 to 3.36 Å, where Ca had 1 Si at 3.09 Å, 4 Ge at 3.21 Å and 4 Mg at 3.35 Å.", "These energies put the crystal 24 meV per atom above its competing phases of other formulas, which is within the functional's error, so it is taken as level with them, which narrows the chemical potentials' range or fixes them.", "The remaining notes are on the crystal's structure and ground state.", "In r²SCAN, a gap as narrow as this crystal's is often half the real one, or less."]}, "run_times": {"this_property": ["Our DFT code, r²SCAN single point (6 atoms, 64 k-points): 7 s on 4 vCPUs (Intel Xeon).", "Our DFT code, HSE06 single point with band energies, 6 runs (6 atoms, 108 k-points): from 31 s (bands at 4 k-points) to 97 s (bands at 6 k-points) on 16 vCPUs, summing to 6.1 min.", "Our DFT code, r²SCAN single point with band energies (6 atoms, 128 k-points, bands at 4 k-points): 9 s on 4 vCPUs (Intel Xeon).", "Our DFT code, r²SCAN DFPT permittivity and Born charges with their ground state (6 atoms, 75 k-points): 3.2 min on 4 vCPUs (Intel Xeon).", "Our DFT code, r²SCAN DFPT Γ-point phonons with their ground state (6 atoms, 75 k-points): 10 min on 4 vCPUs (Intel Xeon).", "pydefect, finite-size charge corrections, 8 runs: 2 to 3 s each on 4 vCPUs (AMD EPYC), summing to 18 s.", "Its runs, timed or not, include those on the perfect crystal, and any on an element, but not those behind its hull of competing phases."]}}